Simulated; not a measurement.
{"formula": "Ca3TeSe2", "space_group": "P-3m1", "property": "effective masses", "method": {"name": "r²SCAN+rVV10 without spin–orbit coupling or phonons, as the bare bands' conductivity masses, averaged over each edge's carriers at 300 K", "program": "The DFT code and BoltzTraP2 26.3.1", "known_error": "In our tests against HSE06 with spin–orbit coupling, r²SCAN's mean masses were 8% off for the electrons of 12 semiconductors and 13% off for the holes of nine, which were mostly too light."}, "notes": ["A carrier's mass is the harmonic mean over directions.", "The distance to the next band is the least at one k-point, among the states within 0.1 eV of the edge.", "Spin–orbit coupling on its heavy atoms can change the masses markedly.", "Spin–orbit coupling splits a degenerate valence top, and can make the holes' density-of-states mass lighter.", "The remaining notes are on the crystal's structure and ground state.", "The gap in r²SCAN+rVV10 is typically 20 to 30% too narrow, by our tests.", "With spin–orbit coupling a gap in r²SCAN+rVV10 is usually too narrow, so it needn't be nearer the real one than the gap without."], "structure": {"cell": {"a": 4.276, "c": 10.509}, "sites": [["Ca", "1a", 0, 0, 0], ["Ca", "2d", "1/3", "2/3", 0.3185], ["Te", "1b", 0, 0, 0.5], ["Se", "2d", "1/3", "2/3", 0.8405]], "relaxed_in": "r²SCAN+rVV10", "starting_structure": "a calculated one from the Open Quantum Materials Database"}, "values": {"electron_mass_mₑ": 0.39, "electron_masses_by_direction_mₑ": {"in the ab plane": 0.39, "along c": 0.4}, "electron_density_of_states_mass_mₑ": 1.0, "effective_density_of_conduction_states_at_300_K_per_cm3": 2.5e+19, "conduction_bottom_at": "M", "distance_to_the_next_conduction_band_eV": 1.51, "hole_mass_mₑ": 0.74, "hole_masses_by_direction_mₑ": {"in the ab plane": 0.57, "along c": 1.8}, "hole_density_of_states_mass_mₑ": 1.2, "effective_density_of_valence_states_at_300_K_per_cm3": 3.4e+19, "valence_top_at": "Γ", "distance_to_the_next_valence_band_eV": 0.0}, "ground_state": {"method": "r²SCAN+rVV10", "program": "dft", "energy_above_hull_meV_per_atom": 18, "magnetic_order": "none"}, "notes_on_the_results": {"notes": ["Two bands meet at the valence top."]}, "run_times": {"this_property": ["r²SCAN+rVV10 single point with band energies, 2 runs (6 atoms, 81 k-points): 10 s (bands at 50 k-points) and 18 s (bands at 127 k-points) on 4 vCPUs (AMD EPYC).", "r²SCAN+rVV10 single point with band energies, 4 runs (6 atoms, 81 k-points): from 9 s (bands at 193 k-points) to 12 s (bands at 320 k-points) on 16 vCPUs (AMD EPYC), summing to 43 s.", "BoltzTraP2, band interpolation and Boltzmann transport (6 atoms, 4 bands, 582 irreducible k-points): 34 s on 4 vCPUs (AMD EPYC).", "Together these used 16 vCPU-minutes."]}}